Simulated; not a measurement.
{"material": "amorphous Ge₂₆Se₃₉S₃₅", "family": "infrared chalcogenide glasses", "design": {"base": "S", "second": "Se", "second_percent": 39, "third": "Ge", "third_percent": 26, "fourth": null, "fourth_percent": 0}, "nominal_atomic_percent": {"Ge": 26.0, "S": 35.0, "Se": 39.0}, "method": "A learned potential (a NEP) cooled 6 melts of about 100 atoms (starting temperature 1200 K) at 0.7 K/ps, under 0.3 GPa, and another, PET-MAD, annealed them. r²SCAN+rVV10 then relaxed each glass's atoms and volume at 0 K. The melts were cooled under a load, which was chosen to bring six trial glasses near their measured densities. So fast a quench leaves more disorder than a real glass has, and the composition may really crystallise or unmix. VASP then calculated the cells in r²SCAN+rVV10 at one k-point, without spin. A cell counts as relaxed if no force is over 0.15 eV/Å. A learned potential proposes how the ions follow a strain or a field, and directions in which it slides are pinned. That can leave one cell's modulus a fifth too high. The moduli are Voigt's averages, an upper bound. Neighbours are counted within 0.4 Å of the sum of their covalent radii but not across four-membered rings, and their means are over the atoms. The mean bond length averages each kind of bond's median. The formation energy is from the elements' crystals and molecules, whose runs had their own cutoff and k-meshes, with no correction. The electrons' responses are plain r²SCAN's. The spectrum is of independent electrons on a finer mesh, with the empty bands raised by HSE06's shift. Tauc's line is fitted where α is 100,000 to 400,000 per cm. The index is at 1550 nm, from that spectrum alone. The index leaves out the defects' absorption, below the Tauc gap or under 0.25 eV in r²SCAN. A nearly gapless cell's index can be a fifth from the others'.", "check_against_measurements": {"summary": "Against measurements on chalcogenide films and glasses, this method's mean error, and its root-mean-square error in a change, were: density 3% low and 4% (32 cases, and 1 with no value); Young's modulus 14% low and 20% (32 cases); index 7% high and 11% (18 cases); dielectric constant κ 4% high and 24% (8 cases, and 2 with no value); Tauc gap 22% low and 29% (27 cases). Over amorphous materials of all sorts, they were 1% high and 2% for 50 bond lengths, and 1% high and 13% for 53 coordination numbers. Between like materials the Tauc gap did no better than predicting no change. There were too few cases to judge dielectric constant κ. No formation energy or thermal conductivity was compared.", "properties": {"density": {"bar": "met", "least_change_taken_as_resolved": "10%"}, "Young's modulus": {"bar": "missed, with an error in a change of 20%, against a bar of 13% and 44% for predicting no change", "least_change_taken_as_resolved": "22%"}, "refractive index": {"bar": "missed, with an error in a change of 11%, against a bar of 3.5% and 22% for predicting no change", "least_change_taken_as_resolved": "13%"}, "mean bond length": {"bar": "missed, with an error in a change of 2.7% among films, against a bar of 2% and 22% for predicting no change", "least_change_taken_as_resolved": "4%"}, "mean coordination number": {"bar": "missed, with an error in a change of 13% (15% among films), against a bar of 10% and 69% for predicting no change", "least_change_taken_as_resolved": "17%"}}, "failed": {"Tauc gap, between like materials": "an error in a change of 29%, against a bar of 9% and 24% for predicting no change"}}, "remarks": ["Tauc's line is fitted to the cells' mean r²SCAN spectrum of independent electrons, raised by that much, where α is 100,000 to 400,000 cm⁻¹."], "density_g_per_cm3": {"mean": 3.442, "standard_error": 0.023, "cells": 6}, "youngs_modulus_gpa": {"mean": 14.092, "standard_error": 0.723, "cells": 6}, "refractive_index": {"mean": 2.253, "standard_error": 0.013, "cells": 4}, "static_dielectric_constant": {"mean": 6.521, "standard_error": 0.111, "cells": 3}, "tauc_gap_ev": {"mean": 2.085, "standard_error": 0.04, "cells": 4}, "mean_coordination": {"mean": 2.517, "standard_error": 0.003, "cells": 6}, "mean_bond_length_angstrom": {"mean": 2.297, "standard_error": 0.001, "cells": 6}, "formation_energy_ev_per_atom": {"mean": -0.179, "standard_error": 0.004, "cells": 6}, "reuss_lower_bound_on_youngs_modulus_gpa": 11.721, "neighbours": {"Ge": {"S": {"number": 2.096, "median_distance_angstrom": 2.241}, "Se": {"number": 1.904, "median_distance_angstrom": 2.377}}, "S": {"Ge": {"number": 1.557, "median_distance_angstrom": 2.241}, "S": {"number": 0.124, "median_distance_angstrom": 2.049}, "Se": {"number": 0.31, "median_distance_angstrom": 2.211}}, "Se": {"Ge": {"number": 1.269, "median_distance_angstrom": 2.377}, "S": {"number": 0.278, "median_distance_angstrom": 2.211}, "Se": {"number": 0.453, "median_distance_angstrom": 2.353}}}, "spectrum": {"note": "Near and below the gap it includes the defect states that so fast a quench leaves.", "photon_energy_ev": [1.1, 1.6, 2.1, 2.6, 3.1, 3.6, 4.1, 4.6, 5.1], "epsilon_2": [0.337, 0.132, 0.073, 0.756, 2.083, 3.917, 4.561, 4.377, 4.608]}, "notes_on_the_results": {"remarks": ["Cell 2 gave no response to a field. Its gap in r²SCAN is under 0.25 eV, which is too narrow for a finite field.", "HSE06's highest filled and lowest empty levels at Γ, which may be a defect's, lie 2.43, 0.20, 2.27, 2.22 eV apart in the cells. It puts the six levels on each side of the gap 0.66 eV further apart, on average, than r²SCAN does.", "The cells' own indices are 2.250, 2.272, 2.218, 2.272, and those cells' mean density is 3.464 g/cm³."]}, "run_times": ["melt and quench on a learned NEP in LAMMPS, and an anneal on PET-MAD-S 1.6, 6 runs (100 atoms): 847 to 1,446 s each on 4 vCPUs (AMD EPYC, Intel Xeon).", "r²SCAN+rVV10 relaxation in VASP, 6 runs (100 atoms): 417 to 1,494 s each on 16 vCPUs (AMD EPYC, Intel Xeon).", "r²SCAN response to a field in VASP, 3 runs (100 atoms): 1,365 to 5,092 s each on 16 vCPUs (AMD EPYC).", "r²SCAN+rVV10 force constants in VASP, 3 runs (100 atoms): 709 to 1,352 s each on 16 vCPUs (AMD EPYC, Intel Xeon).", "r²SCAN+rVV10 elastic constants in VASP, 6 runs (100 atoms): 1,015 to 1,922 s each on 16 vCPUs (AMD EPYC, Intel Xeon).", "HSE06 levels in VASP, 4 runs (100 atoms): 194 to 221 s each on 16 vCPUs (AMD EPYC, Intel Xeon).", "r²SCAN optical spectrum in VASP, 4 runs (100 atoms): 613 to 826 s each on 16 vCPUs (AMD EPYC).", "r²SCAN response to a field in VASP, with no result: 88 s on 16 vCPUs (Intel Xeon)."]}